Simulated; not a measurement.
{"formula": "Ce2MgSi2", "space_group": "P4/mbm", "property": "a calculation that gave no result", "of": {"calculation": "the vibrations' shifts with pressure"}, "method": {"name": "the vibrations' shifts with pressure, for the crystal as relaxed in r²SCAN", "program": "dft"}, "notes": ["The remaining notes are on the crystal's structure and ground state.", "r²SCAN leaves the 4f electron of trivalent Ce at the Fermi level, which can make an insulator a metal. A partly filled 4f shell has several states in r²SCAN, and a calculation can end in one that is up to 0.1 eV per atom above the lowest.", "r²SCAN can give a metal moments that are too large, or that the real one lacks, and can choose the wrong order."], "caution": "The crystal's structure or ground state is in some doubt; see the notes after the results.", "structure": {"cell": {"a": 7.412, "c": 4.371}, "sites": [["Ce", "4g", 0.18, 0.68, 0], ["Mg", "2b", 0, 0, 0.5], ["Si", "4h", 0.3858, 0.8858, 0.5]], "relaxed_in": "r²SCAN", "starting_structure": "a calculated one from the Materials Project"}, "ground_state": {"method": "r²SCAN", "program": "dft", "energy_above_hull_meV_per_atom": 0, "magnetic_order": "ferrimagnetic", "kind_of_order_is_decided_in_this_method": false}, "notes_on_the_results": {"notes": ["No shifts with pressure are given, since the energy jumps in a strained cell, as it does where the electrons end in another state.", "The remaining notes are on the crystal's structure and ground state.", "The magnetic order is undecided, since the lowest states are too close to rank with confidence."]}, "run_times": {"this_calculation": ["r²SCAN relaxation in a fixed cell, with its SCF unconverged, 7 runs (40 atoms, 100 k-points, spin-polarised): 15 to 35 min each on 16 vCPUs, summing to 3.1 h.", "r²SCAN relaxation in a fixed cell, 7 runs (40 atoms, 100 k-points, spin-polarised): from 98 min (5 steps) to 3.3 h (6 steps) on 32 vCPUs (Intel Xeon), summing to 19 h.", "r²SCAN relaxation in a fixed cell (40 atoms, 100 k-points, spin-polarised, 4 steps): 58 min on 16 vCPUs (AMD EPYC).", "Together these used 674 vCPU-hours."]}}